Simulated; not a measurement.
{"molecule": "ZrCl3(hfac)", "what": "The cross section and rate for the ionisation of trichloro(hexafluoroacetylacetonato)zirconium by electrons, with its polarisability, in the gas", "formula": "C5HCl3F6O2Zr", "ligands": {"hfac": "hexafluoroacetylacetonato"}, "about": "Each species is calculated as one molecule in vacuum, in its lowest form found. Molecules are chosen to fill series, and some have never been made.", "series": ["The ions of MCl3(hfac), in the gas", "The ions of ZrCl3X, in the gas"], "method": {"structure": "The lowest form found of the neutral, a singlet, from starts that the learned potential OrbMol-v2 proposed. It was relaxed in ωB97X-D3(BJ), in PySCF.", "cross_section": "The binary-encounter-Bethe (BEB) model of Kim and Rudd (Phys. Rev. A 50, 3954), a formula with no fitted constant, on the binding and kinetic energies of Hartree–Fock orbitals from PySCF 2.15.1. Those are in def2-TZVP. The level with the largest share (97%) of the orbital that ωB97X-D3(BJ)'s ion lacks is moved to ωB97M-V's vertical ionisation energy, as is any that lies above that, and the others keep Hartree–Fock's energies, which are often too deep. The rates depend strongly on those levels, so they're rougher than the peak. It's the total over all the ions that a collision gives, but leaves out excitation followed by autoionisation. Orbitals of like energies are listed together. Atoms beyond Ne have that basis uncontracted, and SBKJC core potentials, after Huo and Kim (Chem. Phys. Lett. 319, 576). Ionisation from those cores is left out.", "on_G₀W₀'s_levels": "The same sum, on ωB97X-D3(BJ)'s orbitals in that basis, with their binding energies from PySCF's G₀W₀ (density-fitted, by analytic continuation), and with no level moved. Each estimates a band of the photoelectron spectrum, without spin–orbit coupling, though beyond about 20 eV a real band often breaks up into satellites. Levels that DFT puts deeper than 40 eV only keep DFT's energies, and are marked so. A level's make-up is Löwdin's, in the free atoms' orbitals.", "dipole_and_polarisability": "ωB97M-V without its VV10 term, in PySCF, with all electrons in x2c-TZVPPall and diffuse functions. The polarisability is the electronic part alone, from the dipole in small static fields."}, "checks_against_measurements": ["On 1 measured peak cross section of a transition metal's compound, BEB on Hartree–Fock's levels is off by 0.30 Å² (2.0%), but that is too few to judge. BEB on G₀W₀'s levels is off by 9.7%.", "The rates, and the cross sections away from the peak, aren't checked.", "On 23 measured first photoelectron bands of transition metals' compounds (mostly closed shells), G₀W₀ is off by a mean of 0.25 eV (2.6%) and at most 0.7 eV, which passes the limit of 5% that was set beforehand. Their deeper levels aren't checked.", "On 16 measured polarisabilities (of hydrides, halides, three metallocenes and OsO4), ωB97M-V is off by a mean of 0.31 Å³ (3.6%), which passes the limit of 6% that was set beforehand, as do its trends. It had no case like this one, so this counts as unchecked."], "vertical_ionisation_energy_eV": {"ωB97M-V": 10.77, "PBE0-D3(BJ)": 10.46, "r²SCAN-D4": 10.15, "B2GP-PLYP-D3(BJ)": 10.85}, "Hartree–Fock_orbitals_[binding_eV,kinetic_eV,electrons]": [[11.7, 38.5, 2, "moved to the ionisation energy"], [12.4, 24.3, 4], [12.9, 23.2, 2], [13.3, 26.4, 4], [13.6, 22.3, 2], [13.7, 33.6, 2], [14.1, 27.4, 2], [14.4, 35.2, 2], [14.6, 43.9, 2], [15.8, 61.3, 2], [17.1, 54.9, 2], [17.7, 59.1, 2], [18.1, 72.1, 2], [18.2, 52.9, 2], [18.8, 94.6, 4], [19.3, 89.0, 8], [19.7, 59.8, 2], [20.4, 82.5, 8], [21.1, 62.8, 2], [22.3, 59.0, 2], [22.4, 66.2, 2], [23.6, 74.8, 8], [24.7, 61.5, 2], [25.8, 69.8, 2], [28.1, 68.1, 2], [29.1, 17.2, 4], [29.3, 61.2, 2], [29.5, 15.9, 2], [31.3, 50.0, 2], [40.0, 70.4, 4], [44.3, 41.2, 6], [45.6, 105.0, 8], [48.2, 91.0, 4], [71.7, 27.9, 2], [309.9, 436.0, 6], [314.6, 436.5, 4], [561.8, 794.3, 4], [717.8, 1013.4, 12]], "BEB_cross_section_Å²": {"12 eV": 0.122, "15 eV": 1.6, "20 eV": 5.71, "30 eV": 13.6, "50 eV": 22.0, "70 eV": 25.1, "100 eV": 25.9, "200 eV": 22.4, "500 eV": 14.1, "1000 eV": 8.83}, "its_peak": {"eV": 96, "Å²": 25.9}, "BEB_rate_coefficient_for_Maxwellian_electrons_m³_per_s": {"kT = 2 eV": {"value": 2.2e-16, "with_the_methods'_highest_and_lowest_ionisation_energies": [2.2e-16, 2.5e-16]}, "kT = 3 eV": {"value": 2.5e-15, "with_the_methods'_highest_and_lowest_ionisation_energies": [2.4e-15, 2.6e-15]}, "kT = 5 eV": {"value": 2.1e-14, "with_the_methods'_highest_and_lowest_ionisation_energies": [2.1e-14, 2.1e-14]}, "kT = 10 eV": {"value": 1.3e-13, "with_the_methods'_highest_and_lowest_ionisation_energies": [1.3e-13, 1.4e-13]}}, "on_G₀W₀'s_levels": {"G₀W₀_levels_[binding_eV,kinetic_eV,electrons,make-up]": [[11.0, 40.0, 2, "40% C 2p, 30% Cl 3p"], [11.6, 26.2, 4, "89% Cl 3p"], [11.9, 57.7, 2, "45% O 2p, 29% Cl 3p"], [12.1, 24.2, 2, "90% Cl 3p"], [12.3, 28.0, 2, "81% Cl 3p"], [12.6, 24.5, 4, "81% Cl 3p"], [13.0, 28.2, 2, "79% Cl 3p"], [13.0, 36.4, 2, "64% Cl 3p"], [13.4, 26.0, 2, "81% Cl 3p"], [13.6, 61.6, 2, "47% O 2p"], [15.5, 75.6, 4, "51% F 2p, 32% O 2p"], [15.8, 74.3, 2, "56% F 2p"], [16.1, 91.5, 6, "91% F 2p"], [16.7, 82.2, 4, "77% F 2p"], [16.7, 89.6, 2, "92% F 2p"], [17.0, 73.0, 2, "65% F 2p"], [17.4, 60.4, 4, "42% F 2p, 24% C 2p"], [17.6, 83.1, 6, "92% F 2p"], [18.4, 58.5, 2, "39% C 2p, 34% O 2p"], [19.5, 57.1, 2, "39% O 2p"], [19.5, 63.7, 2, "31% F 2p, 28% C 2p"], [21.2, 75.9, 8, "70% F 2p"], [21.9, 62.3, 2, "44% F 2p, 36% C 2p"], [22.9, 73.2, 2, "48% F 2p, 20% C 2p"], [24.5, 16.2, 4, "90% Cl 3s"], [24.6, 69.5, 2, "32% F 2p, 24% C 2p"], [24.7, 32.8, 2, "57% Cl 3s"], [25.0, 47.2, 2, "33% Cl 3s, 20% C 2p"], [26.6, 51.0, 2, "48% C 2s, 30% C 2p"], [33.8, 71.8, 4, "54% O 2s"], [39.0, 40.6, 6, "95% Zr 4p"], [39.0, 105.3, 8, "81% F 2s"], [40.6, 89.2, 4, "67% F 2s, 21% C 2s", "DFT's"], [63.1, 27.9, 2, "98% Zr 4s", "DFT's"], [283.4, 435.4, 6, "99% C 1s", "DFT's"], [287.7, 435.9, 4, "100% C 1s", "DFT's"], [525.2, 793.8, 4, "100% O 1s", "DFT's"], [675.8, 1012.8, 12, "100% F 1s", "DFT's"]], "BEB_cross_section_Å²": {"12 eV": 0.185, "15 eV": 2.68, "20 eV": 8.16, "30 eV": 17.7, "50 eV": 27.1, "70 eV": 30.2, "100 eV": 30.8, "200 eV": 26.2, "500 eV": 16.3, "1000 eV": 10.1}, "its_peak": {"eV": 90, "Å²": 30.9}, "BEB_rate_coefficient_for_Maxwellian_electrons_m³_per_s": {"kT = 2 eV": 3.5e-16, "kT = 3 eV": 3.7e-15, "kT = 5 eV": 2.9e-14, "kT = 10 eV": 1.7e-13}, "agreement": "Its first level, at 11.01 eV, is 2% above ωB97M-V's vertical ionisation energy. Its peak is 19% above that on Hartree–Fock's levels, and its rate at kT = 3 eV is 50% above theirs."}, "in_ωB97M-V": {"dipole_moment_D": 3.7, "mean_polarisability_Å³": 23.3}, "atoms_in_ωB97X-D3(BJ)_Å": "Zr 0.000 0.000 0.000; Cl 1.603 -1.614 0.476; Cl -0.208 0.544 -2.250; Cl 1.067 1.914 0.811; F -3.652 1.846 2.403; C -3.418 0.587 2.791; F -4.590 0.013 3.094; F -2.661 0.611 3.894; C -2.680 -0.178 1.673; O -1.571 0.358 1.338; C -3.224 -1.331 1.135; C -2.516 -2.002 0.117; C -3.099 -3.291 -0.510; F -3.344 -3.085 -1.809; F -4.243 -3.658 0.085; F -2.220 -4.290 -0.389; O -1.416 -1.645 -0.358; H -4.178 -1.712 1.490", "run_times": ["ωB97X-D3(BJ) relaxations of a neutral species, with its vibrations, and its single points in four functionals and with spin–orbit coupling, and its ions at that structure, its Hartree–Fock orbitals and its dipole in small fields, in PySCF (18 atoms): 2,951 s on 16 vCPUs (Intel Xeon).", "ωB97X-D3(BJ) single points of a neutral and its cation, with the neutral's Hartree–Fock orbitals and G0W0 levels, in PySCF (18 atoms): 976 s on 32 vCPUs (AMD EPYC)."]}